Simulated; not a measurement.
{"formula": "C14H8AgN5", "space_group": "C2/c", "property": "band gap", "method": {"name": "HSE06, without phonons or spin–orbit coupling, but for the values that name the coupling", "program": "dft", "known_error": "In our tests on 80 compounds of Cu or Ag, HSE06 missed the measured gap by 0.35 eV on average, and was usually too narrow."}, "notes": ["HSE06's band edges were sought on its k-mesh, at points where the ground state's bands lie at or near their edges, and where its own levels pointed to a narrower gap. So a place that symmetry doesn't fix is usually taken from those bands, and is only rough.", "Coordinates of k are in the reciprocal axes of the conventional cell."], "structure": {"cell": {"a": 7.148, "b": 16.856, "c": 9.928, "beta": 97.48}, "sites": [["Ag", "4e", 0, 0.0736, 0.25], ["C", "4e", 0, 0.7605, 0.25], ["C", "4e", 0, 0.8436, 0.25], ["C", "8f", 0.0608, 0.4285, 0.3156], ["C", "8f", 0.0978, 0.359, 0.3914], ["C", "8f", 0.145, 0.4982, 0.3695], ["C", "8f", 0.1601, 0.2802, 0.8101], ["C", "8f", 0.2185, 0.3621, 0.512], ["C", "8f", 0.2382, 0.0037, 0.5081], ["N", "4e", 0, 0.9126, 0.25], ["N", "8f", 0.1999, 0.0707, 0.4376], ["N", "8f", 0.2045, 0.1863, 0.1419], ["H", "8f", 0.0326, 0.303, 0.3588], ["H", "8f", 0.1239, 0.4457, 0.8171], ["H", "8f", 0.1715, 0.0499, 0.9648], ["H", "8f", 0.2523, 0.3091, 0.5718]], "relaxed_in": "r²SCAN+rVV10", "starting_structure": "a measured one from the Crystallography Open Database"}, "values": {"band_gap_eV": 2.72, "gap_type": "indirect", "valence_top_at": "zone-boundary point k = (0.5, 0.5, 0)", "conduction_bottom_at": "zone-boundary point k = (0, 1, 0)", "least_direct_gap_eV": 2.81, "least_direct_gap_at": "near k = (0.28, 0, −0.36)", "band_gap_with_spin_orbit_eV": 2.71}, "ground_state": {"method": "r²SCAN+rVV10", "program": "dft", "energy_above_hull_meV_per_atom": 308, "band_gap_eV": 1.72, "magnetic_order": "none"}, "notes_on_the_results": {"notes": ["The gap with spin–orbit coupling is HSE06's, less the 0.01 eV that the coupling takes from the gap in r²SCAN on this structure.", "The remaining notes are on the crystal's structure and ground state.", "Its volume ends 7% smaller than in the measured structure from which it began. The calculation leaves out thermal and zero-point expansion."]}, "run_times": {"this_property": ["HSE06 single point with band energies (56 atoms, 24 k-points, bands at 4 k-points): 49 s on 32 vCPUs (AMD EPYC).", "r²SCAN single point, 2 runs (56 atoms): 14 s (24 k-points) and 23 s (80 k-points) on 16 vCPUs (AMD EPYC).", "r²SCAN single point with band energies, 2 runs (56 atoms, 24 k-points): 18 s (bands at 50 k-points) and 19 s (bands at 40 k-points) on 16 vCPUs (AMD EPYC).", "r²SCAN+SOC single point with band energies (56 atoms, 24 k-points, with a search for the band edges over many further k-points): 42 s on 16 vCPUs (AMD EPYC).", "Together these used 57 vCPU-minutes.", "Of these, the runs added for a study of the band edges with spin–orbit coupling (methods run: r²SCAN, r²SCAN+SOC) used 31 vCPU-minutes.", "A calculation may also rest on runs that weren't added for it."]}}